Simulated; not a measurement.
{"film": "amorphous SnO₂", "defect": "one added H", "series": "Added H atoms in amorphous SnO₂, from site to site", "method": "Plane-wave PAW DFT in our DFT code, at the one k-point (¼, ¼, ¼) and at the film's own fixed lattice. r²SCAN found the structures, with the middle of a smooth cutoff at 330 eV in the searches and then at 540 eV. HSE06, DD-PBE0 and HISS are single points at those structures, at 510 eV. DD-PBE0 has 1/ε∞ = 0.259 of exact exchange, by the film's calculated ε∞, and HISS is a double range-separated hybrid. An even number of electrons was relaxed without spin, and then tested for a lower magnetic state in r²SCAN, but in the hybrids only at saddles with a narrow gap. \"HSE06, relaxed\" is no single point, but has each structure converged again in HSE06. At each charge DFT relaxed starting structures about the site, and for a full shell that stayed there a learned potential proposed more. The lowest form at the site was taken, which needn't be the lowest in the cell. Where hops were searched, it then settled, step by step, into any lower minimum that it reaches with its electrons kept, either over less than 0.2 eV or, if that minimum is no hop away, by a way no higher than its lowest hop. Values are for the settled form unless they say otherwise. H was searched throughout one sphere, of radius 3.5 Å about an O, so its forms lie at different places. At +1 it's a hydroxyl. At −1 it was searched as H⁻ on metal, and separately as a hydroxyl beside two electrons that metals trap within 4.2 Å of the H, and a level takes the lower of those in each method unless it says otherwise. That second search mostly began by drawing two metals together as the O between them made way, or by making room for a lone pair on any Sn, Sb or Ge. It had no learned potential, hops or settling, so how fast its form arises is unknown, and charge 0 wasn't started from it. A formation energy has the Fermi level at the conduction edge, counts O from ½O₂ and H from ½H₂ at rest, and has Kumagai and Oba's correction for a charge's images. A level (q/q′) is the Fermi level at which those charges tie. Levels are counted from the same method's conduction edge in the perfect cell, with its atoms at rest, so a negative one is in the gap and a positive one in the band. That edge is at Γ, from a 2×2×2 mesh. Electrons that spread over more than a quarter of the atoms are the band's, and give no value. Atoms' shares and charges, lengths and harmonic wavenumbers are r²SCAN's. A free energy adds the ideal gas and three modes for each atom that comes or goes, and no other change in the film's vibrations or edges. To see whether the glass itself had relaxed, each full shell's form was undone, with any missing O put back in the best of up to 25 holes. A form one hop away wasn't, and may include such a gain. It's the end of one of the lowest few hops, and others may end lower. A metal counts as bonded to O and to H within 2.6 and 2.35 Å for Sn. A bond to O is broken or made if it passes that by 0.15 Å on both sides. Coordinates are in Å from the O, the vacant site, the H or the middle of two H.", "film's_making": "The film is modelled by 6 cubic and periodic cells of 156 atoms, with no surface and no hydrogen of their own. They're fully oxidised (Sn at +4), so no cation dopes them, and they have no carriers. A learned potential cooled each from a melt, at 30 K/ps from 1,900 to 700 K, at no pressure. r²SCAN relaxed the cells to zero pressure, though a cube keeps a shear stress, mostly of 1 to 2 GPa, and aged them: it put a vacancy (neutral, and +2) or a proton at each O, or a hydride beside each metal atom, relaxed, undid that and relaxed again, and kept forms that were over 0.04 eV lower with no O–O or metal–metal bond. A wider search can still find lower ones. A sputtered or ALD film isn't made so, and its structure may differ.", "known_errors": "A random sample of defects was repeated, across some tens of amorphous oxides of In or Sn with various other cations. At the same structures, 34 r²SCAN levels differed in VASP by 0.03 eV, and 70 formation energies by 0.05 (root mean squares; 2 and 4% of the gap). From each method's conduction edge, 136 levels lay on average 0.53 eV higher in r²SCAN than in the RPA with G₀W₀'s edge, and 0.38 higher in HSE06 (20 and 14% of G₀W₀'s gap). DD-PBE0's and HISS's differed from the RPA's by 2 and 4% of it (root mean squares), though their gaps are 19 and 23% wider. None of those was a one-electron level, or that of a hydroxyl's own search. At 16 sites in ten oxides with other cations than In, Ga and Zn, about 50% more starts were added to r²SCAN's search for a hydroxyl at −1. Fourteen kept their energy within 0.05 eV. One came out 0.09 eV higher, and one 0.74 lower, which lowers its level by about a third of r²SCAN's gap. The following tests are of the same methods in amorphous In–Ga–Zn oxides. At 34 sites r²SCAN's search was repeated with twice the effort and another seed. Of their 60 forms, 49 kept their energy within 0.05 eV. Seven came out lower, by up to 0.4 eV (about 30% of r²SCAN's gap), and four higher, by up to 0.75. Forms in five compositions were relaxed again in cells eight times as large, in r²SCAN at the lower cutoff and with no new search. Some bare vacancies then gave their electrons to the band, and fell by 0.4 to 1.5 eV (30% of r²SCAN's gap or more), so the small cell can hold forms that a film wouldn't. They were all three neutral ones whose filled level lay within 0.3 eV of the conduction edge, three of 13 from there to 0.7, and seven of nine at +1 within 0.6, but none of 13 deeper forms. With electrons kept at the defect, 39 levels moved by 0.05 eV (root mean square; 4% of that gap), and 81 formation energies by 0.06, but 20 others, in which more than five atoms move over 0.5 Å, by 0.18 (15%). Those tests were made before the hydroxyl was searched at −1. With about twice the starts its energy stayed within 0.05 eV at 17 of 24 sites, fell at six, by up to 0.3 eV (about 25% of r²SCAN's gap), and rose at one, by 0.4. A site then also starts from the whole cell's other minima, which lowered about one in eight, by a median of 0.3 eV and up to 1.2. Others may be missed by as much. In cells eight times as large, 20 forms with two electrons trapped beside one H were relaxed again too. Five of the nine whose filled level lay over r²SCAN's conduction edge or within 0.3 eV of it gave them to the band, but none of 11 deeper ones. With their electrons kept, their levels moved by 0.05 eV (root mean square; 3% of r²SCAN's gap). With the hydroxyl, 13 r²SCAN levels differed in VASP by 0.02 eV (2% of the gap), and 11 lay on average 0.57 eV over the RPA's, HSE06's 0.36 over, DD-PBE0's 0.04 under and HISS's 0.06 over (19, 12, 1 and 2% of G₀W₀'s gap). The correction for images puts its whole charge at the H, which by a model of two point charges lowers its level by about 0.02 eV.", "lab_check": "Nothing that this method gives for defects in this film has been checked against measurements. Against six measured amorphous oxides with Sn or Mg, HSE06's gaps were on average 31% too narrow, and HISS's and DD-PBE0's 12 and 15% off (root mean squares). What follows is of the same method in oxides of In, Ga and Zn alone. We found no measured thermodynamic level or formation energy of this defect in an amorphous film, so those and their trends with composition are unchecked. r²SCAN and HSE06 make H a shallow donor in crystalline ZnO, In₂O₃ and β-Ga₂O₃, as H or muonium is observed to be, while DD-PBE0 and HISS put its (+1/−1) level 0.3 eV under β-Ga₂O₃'s conduction edge. In dense amorphous InGaZnO₄ each method makes the lowest H⁺ stabler than the lowest H⁻ up to the conduction edge, in all eight cells, and in HSE06 no neutral atom was stable at any of 58 sites, as measured carriers and muons imply. A hydroxyl beside two trapped electrons, which was searched after that check, is stabler than the cell's lowest H⁺ at the edge in one of them in DD-PBE0 and HISS, and in none in r²SCAN or HSE06. With no bar set, H⁻'s filled level there (at the 50 or so sites where it stood out from the valence band) was on average 27% shallower in HSE06 than a measured state that grows with H but may be OH's, and 3 to 6% deeper in HISS and DD-PBE0. Five of hydrogen's harmonic wavenumbers in crystalline ZnO and In₂O₃ were 5.3% from measured ones in r²SCAN (root mean square, with the stretches' anharmonicity taken out), which just misses our bar of 5%. HSE06's gap of amorphous InGaZnO₄ is 21% under measured ones, and DD-PBE0's and HISS's are 8 to 9% over.", "cell": {"atoms": "Sn52 O104", "side_Å": 12.63, "film's_density_g/cm³": 6.41}, "site": "cell 2, site 153, an O that was chosen at random, apart from its cell's others", "cell's_gap_eV": {"r²SCAN": 0.89, "HSE06": 1.85, "DD-PBE0": 2.64, "HISS": 2.8, "HSE06, relaxed": 1.91}, "calculated_static_permittivity_in_the_correction": 13.4, "charges": [{"charge": "+1", "starting_structures": "61, of which 7 went to another place or bonding", "hydrogen_is": "a hydroxyl", "hydrogen": [{"nearest_O_Å": 0.976, "next_O_Å": 2.34, "between_those_O_Å": 2.99, "nearest_O's_metals": "Sn at 2.10 Å (5 O), Sn at 2.14 Å (6 O)", "Bader_charge_e": 0.63}], "from_the_chosen_site_Å": 3.46, "film's_change": {"furthest_move": "Sn by 1.82 Å", "move_over_0.5_Å": "1 Sn", "bonds_broken": "2 Sn–O", "bonds_made": "2 Sn–O"}, "atoms_within_3.5_Å_xyz": "H 0.00 0.00 0.00; O -0.92 -0.25 0.20; O 0.58 1.73 -1.47; O 2.47 0.16 0.57; Sn -1.95 1.21 1.31; Sn -1.82 -1.94 -0.76; O -1.58 -0.52 -2.37; O -0.56 0.84 2.74; Sn -1.21 1.49 -2.22; O -1.68 2.45 -0.20; O 1.65 -0.68 -2.59; Sn 3.02 -0.71 -1.20; O -1.07 -3.11 0.66; O 2.33 -2.54 -0.47", "H's_wavenumbers_cm⁻¹": [3588, 1051, 475], "formation_energy_eV": {"r²SCAN": -1.3, "HSE06": -1.27, "DD-PBE0": -0.94, "HISS": -1.01, "HSE06, relaxed": -1.24}, "of_which_the_images'_correction_in_r²SCAN_eV": 0.07, "a_lower_form_one_hop_away": {"hop": "the proton moves to another O", "barrier_in_r²SCAN_eV": 0.31, "formation_energy_eV": {"r²SCAN": -1.76, "HSE06": -1.76, "DD-PBE0": -1.43, "HISS": -1.51, "HSE06, relaxed": -1.72}}, "to_add_for_a_free_energy_eV": {"for its H, against 0.05 bar of H₂": {"100 °C": 0.43, "250 °C": 0.55}}}, {"charge": "0", "searched_without": "any start from the hydroxyl beside trapped electrons, which with one electron may be a form too, and the lowest", "starting_structures": "3, of which 1 trapped their charge elsewhere in the film and 2 gave electrons to the conduction band", "no_form": "r²SCAN found none here, and the hybrids weren't tried."}, {"charge": "−1", "searched_as": "H⁻ on metal", "starting_structures": "45, of which 4 went to another place or bonding, 1 trapped their charge elsewhere in the film and 17 gave electrons to the conduction band", "hydrogen_is": "H on metal", "hydrogen": [{"nearest_O_Å": 2.211, "its_metals": "Sn at 1.72 Å (4 O), Sn at 2.00 Å (6 O)", "Bader_charge_e": -0.41}], "from_the_chosen_site_Å": 2.59, "film's_change": {"furthest_move": "O by 0.96 Å", "move_over_0.5_Å": "2 O", "bonds_broken": "1 Sn–O", "bonds_made": "3 Sn–O"}, "atoms_within_3.5_Å_xyz": "H 0.00 0.00 0.00; Sn 1.46 0.81 -0.43; Sn -1.92 -0.52 -0.15; O -1.58 1.46 0.49; O 2.08 -1.21 0.07; O -1.28 -1.74 1.31; O -1.09 -1.90 -1.53; O -1.76 0.75 -1.92; O 1.62 0.62 -2.34; O 0.55 2.80 -0.81; O 2.29 1.54 1.24; Sn -1.44 2.71 -1.28; O 1.32 -0.75 2.96", "H's_wavenumbers_cm⁻¹": [1972, 832, 545], "highest_filled_Kohn–Sham_level_with_over_8%_on_H,_where_near_or_over_the_valence_edge_eV": {"HISS": -2.84}, "formation_energy_eV": {"r²SCAN": 1.56, "HSE06": 1.45, "DD-PBE0": 1.1, "HISS": 1.02, "HSE06, relaxed": 1.38}, "of_which_the_images'_correction_in_r²SCAN_eV": 0.12, "to_add_for_a_free_energy_eV": {"for its H, against 0.05 bar of H₂": {"100 °C": 0.32}}}, {"charge": "−1", "searched_as": "a hydroxyl beside two trapped electrons", "starting_structures": "122, of which 24 went to another place or bonding, 58 gave electrons to the conduction band and 15 trapped their charge elsewhere in the film", "hydrogen_is": "a hydroxyl", "hydrogen": [{"nearest_O_Å": 0.982, "next_O_Å": 1.97, "between_those_O_Å": 2.85, "nearest_O's_metals": "Sn at 2.05 Å (6 O), Sn at 2.25 Å (5 O)", "Bader_charge_e": 0.61}], "trapped_electrons": {"of_the_highest_filled_level": "Sn with 4 O has 19% (and gains 0.76 e), Sn with 5 O has 11% (and gains 0.38 e)", "closest_of_those_metals": "Sn–Sn at 2.78 Å, against 3.13 in the perfect film"}, "from_the_chosen_site_Å": 3.3, "film's_change": {"furthest_move": "Sn by 1.14 Å", "move_over_0.5_Å": "1 Sn and 2 O", "bonds_broken": "3 Sn–O", "bonds_made": "1 Sn–O"}, "atoms_within_3.5_Å_xyz": "H 0.00 0.00 0.00; O 0.08 -0.54 0.81; O -0.31 0.08 -1.94; O -1.23 1.59 0.12; O 1.83 1.43 -0.29; Sn -1.48 0.17 1.92; Sn 1.78 0.22 -1.83; Sn 0.60 -2.60 0.06; Sn -1.51 -1.67 -1.50; O 2.08 -1.54 -0.84; Sn 1.66 1.55 1.64; O -0.19 1.59 2.63; O -3.03 -0.48 -0.92; O 2.59 -0.35 1.91; O -2.50 -1.70 1.45", "H's_wavenumbers_cm⁻¹": [3407, 1120, 843], "trapped_electrons'_Kohn–Sham_level_eV": {"r²SCAN": -0.57, "HSE06": -1.18, "DD-PBE0": -1.92, "HISS": -1.81, "HSE06, relaxed": -1.27}, "formation_energy_eV": {"r²SCAN": 0.29, "HSE06": 0.11, "DD-PBE0": -0.24, "HISS": -0.2, "HSE06, relaxed": 0.07}, "of_which_the_images'_correction_in_r²SCAN_eV": 0.1, "to_add_for_a_free_energy_eV": {"for its H, against 0.05 bar of H₂": {"100 °C": 0.45}}, "relaxed_at_+1,_in_r²SCAN_at_the_lower_cutoff": {"over_the_form_given_at_+1_eV": 1.09, "film's_furthest_atom_from_its_first_place_Å": 1.07}}], "level_(+1/−1)_from_the_conduction_edge_eV": {"r²SCAN": 0.8, "HSE06": 0.69, "DD-PBE0": 0.35, "HISS": 0.4, "HSE06, relaxed": 0.65}, "that_level_with_each_form_at_−1_eV": {"searched as H⁻ on metal": {"r²SCAN": 1.43, "HSE06": 1.36, "DD-PBE0": 1.02, "HISS": 1.01, "HSE06, relaxed": 1.31}, "searched as a hydroxyl beside two trapped electrons": {"r²SCAN": 0.8, "HSE06": 0.69, "DD-PBE0": 0.35, "HISS": 0.4, "HSE06, relaxed": 0.65}}, "that_level_with_the_lower_forms_one_hop_away_eV": {"r²SCAN": 1.03, "HSE06": 0.93, "DD-PBE0": 0.6, "HISS": 0.66, "HSE06, relaxed": 0.9}, "stable_charge_at_the_conduction_edge,_before_any_hop": {"r²SCAN": "+1", "HSE06": "+1", "DD-PBE0": "+1", "HISS": "+1", "HSE06, relaxed": "+1"}, "those_methods_agree_on_it": true, "notes": ["In the first form at −1, a start whose charge was trapped further off, and so doesn't count as this defect's, lay 2.0 eV lower in the search.", "In the second form at −1, a start whose charge was trapped further off, and so doesn't count as this defect's, lay 0.7 eV lower in the search."], "note_on_the_runs": "A run of rough relaxations has up to four, with the time of all and the steps of the longest.", "run_times": ["rough r²SCAN relaxations of a search, in our DFT code, 67 runs (156 to 157 atoms): 72 to 2,591 s each on 4 vCPUs (AMD EPYC, Intel Xeon).", "relaxations with a learned potential, and not DFT, 2 runs (157 atoms): 6 s each on one shared H100.", "r²SCAN relaxation and single point, in our DFT code, 7 runs (156 to 157 atoms): 182 to 824 s each on 8 vCPUs (AMD EPYC, Intel Xeon).", "single points in HSE06, DD-PBE0, HISS, with the search for lower states, in our DFT code, 4 runs (156 to 157 atoms): 36 to 56 s each on one H100.", "HSE06 relaxation and single point, in our DFT code, 4 runs (156 to 157 atoms): 21 to 27 s each on one H100.", "r²SCAN force constants by finite differences, in our DFT code, 3 runs (157 atoms): 332 to 689 s each on 8 vCPUs (AMD EPYC, Intel Xeon).", "the molecule H₂ in each method, in our DFT code (2 atoms): 61 s on one H200.", "single points in r²SCAN, HSE06, DD-PBE0, HISS, with the search for lower states, in our DFT code (156 atoms): 4,102 s on 32 vCPUs (Intel Xeon).", "single points in HSE06, with the search for lower states, in our DFT code (156 atoms): 39 s on one H100."]}